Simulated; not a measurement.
{"formula": "Lu4Zr3O12", "space_group": "P1", "property": "point defect", "of": {"defect": "Cl on O's site", "site": ["O", "1a", 0.4697, 0.6304, 0.1752]}, "method": {"name": "r²SCAN supercell at one k-point, searched from several starting structures in PBEsol, relaxed in VASP, given its energies by single points in our DFT code, corrected for its size, and set against HSE06's band edges", "program": "VASP 6.6.1 for the supercells' structures, with our DFT code for their energies, our DFT code for the band edges and the permittivity, and pydefect 0.10.1 for the correction", "known_error": "Twenty donors' levels were 0.15 eV from measured ones on average, but the seven deeper than 0.1 eV were 0.4 off and the worst 1.4; formation energies were 0.5 eV off for Schottky and Frenkel pairs, nearly all in halides, and a like calculation of neutral oxygen vacancies was 0.8 eV off. All those tests but the oxygen vacancies' had VASP's energies for the supercells, and not our DFT code's. The cells weren't relaxed again in our DFT code, which would usually change the energies only slightly."}, "notes": ["The remaining notes are on the crystal's structure and ground state.", "The gap in r²SCAN is typically 20 to 30% too narrow, by our tests."], "caution": "Some of these results are doubtful; see the notes after them.", "values": {"host_band_gap_eV": 5.95, "stable_charges": null, "transition_levels": [{"charges": "+1/0", "above_valence_band_eV": null, "below_conduction_band_eV": null}, {"charges": "0/-1", "above_valence_band_eV": null, "below_conduction_band_eV": null}], "formation_energy_with_fermi_level_at_valence_band_top_eV": {"+1": -2.08, "0": null, "-1": 7.55}, "formation_energy_with_fermi_level_in_mid_gap_eV": 0.89, "growth_for_these_energies": {"favours_the_defect": "most", "chemical_potentials_from_elements_at_0_K_eV": {"Cl": -3.14, "O": -5.42}, "in_equilibrium_with": ["solid ZrO₂ from the Materials Project", "solid ZrO (structure by analogy)", "solid LuOCl (structure by analogy)"]}, "unpaired_electrons": {"+1": 0, "0": 1, "-1": 0}}, "structure": {"cell": {"a": 6.299, "b": 6.316, "c": 6.323, "alpha": 99.11, "beta": 99.59, "gamma": 99.35}, "sites": [["Lu", "1a", 0, 0, 0], ["Lu", "1a", 0.0888, 0.5499, 0.2497], ["Lu", "1a", 0.5334, 0.2961, 0.1751], ["Lu", "1a", 0.7014, 0.8251, 0.469], ["Zr", "1a", 0.2505, 0.0791, 0.5487], ["Zr", "1a", 0.3924, 0.6916, 0.8607], ["Zr", "1a", 0.7807, 0.3843, 0.7216], ["O", "1a", 0.0733, 0.5954, 0.9026], ["O", "1a", 0.2138, 0.256, 0.2942], ["O", "1a", 0.3155, 0.7618, 0.544], ["O", "1a", 0.3358, 0.0069, 0.9359], ["O", "1a", 0.4482, 0.3698, 0.7642], ["O", "1a", 0.4697, 0.6304, 0.1752], ["O", "1a", 0.5707, 0.1211, 0.4586], ["O", "1a", 0.7136, 0.7542, 0.8036], ["O", "1a", 0.817, 0.5025, 0.442], ["O", "1a", 0.8163, 0.2733, 0.0268], ["O", "1a", 0.9744, 0.125, 0.6782], ["O", "1a", 0.9806, 0.8699, 0.2945]], "relaxed_in": "r²SCAN", "starting_structure": "a guess, made by putting other elements into another crystal's structure, and relaxing or resizing it with learned potentials"}, "ground_state": {"method": "r²SCAN", "program": "our DFT code", "energy_above_hull_meV_per_atom": 0, "magnetic_order": "none"}, "notes_on_the_results": {"notes": ["Charges from +1 to −1 were calculated, in a supercell of 76 atoms whose images lie 9.6 Å apart. There, at one mean-value k-point, away from Γ, VASP relaxed 13 defect structures with PBEsol, and then, with r²SCAN, the best at each charge that the defect held. A relaxation stops, often at its first step in the second functional, once it is predicted to gain under 4 meV more in the first or 8 meV in the second, and that gain is counted. One that runs out of steps may have up to 50 meV left. The size correction (after Kumagai and Oba) uses a static permittivity of 19 to 23 by axis. Of three sites it is on the one that is lowest at a charge of +1, by 0.11 and 0.35 eV in PBEsol. Its other charges were started only there, and on another site its levels may differ. Of the twelve sites that O has, only three were calculated.", "Aligned by the mean electrostatic potential, HSE06's valence-band top lies 0.89 eV below r²SCAN's, and its conduction-band bottom 0.39 eV above r²SCAN's, whose gap is 4.67 eV with the supercell's settings. Unless it is said below, a deep level stays put while those edges move, so its depth changes by that edge's shift.", "The formation energies and levels are from single points in our DFT code with r²SCAN, at the same k-point, on the structures that VASP relaxed: the perfect cell's and the defect's at charges of +1, 0 and −1, and also as the trapped electron distorts it. The elements' energies are our DFT code's too, as the chemical potentials are. The structures, the spins, the orbitals that decide which states count and the relaxation that follows a capture are VASP's. So are r²SCAN's own gap and band edges above.", "The charges' crossing (+1/−1) lies 4.82 eV above the valence-band top.", "At a charge of +1, it has 1 Zr at 2.46 Å, 3 Lu at 2.47 to 2.74 Å and 4 O at 2.78 to 2.93 Å, where O had 1 Zr at 2.08 Å, 3 Lu at 2.21 to 2.51 Å and 4 O at 2.73 to 2.84 Å. At a charge of −1, it has 3 Lu at 2.47 to 2.76 Å, 1 Zr at 2.49 Å and 4 O at 2.80 to 2.99 Å, where O had 1 Zr at 2.08 Å, 3 Lu at 2.21 to 2.51 Å and 4 O at 2.73 to 2.84 Å, and lies 0.3 Å off the site. At a charge of 0 the defect has the localised electron. 35% of its orbital is on one Zr, with 25% in all on two Lu nearby. The Zr's 6 bonds to O, of 2.05 to 2.11 Å, lengthen by between 0.01 and 0.08 Å.", "The following capture's numbers are only for information, and aren't settled, since the energy of one of its two charges isn't. At a charge of 0 the defect can capture a hole from the valence-band top, which frees 4.70 eV. The atoms then move, by 4.7 amu^½ Å in mass-weighted distance, and give 1.38 eV to phonons, so the emission peaks at 3.32 eV. Of that relaxation, 0.33 eV is the correction for the cell's size, mostly for the ions' polarisation beyond it. The motion and its forces are only those within the cell. By the forces that set off that motion, the phonons' mean energy is 47 meV, and so the Huang–Rhys factor is 29. That makes the band 0.60 eV wide at half its height in the cold, and 0.71 eV at 300 K. The two states' parabolas cross 2.0 eV up, which is the classical barrier to capture without light. Any error in HSE06's gap passes into these energies.", "At a charge of 0 the electron is loosely trapped. In our tests such ones came out up to 1.1 eV deeper than in HSE06, so that charge's energy and levels aren't settled.", "These numbers aren't settled, and are only for information. The charges that came out stable are +1, 0 and −1. With the Fermi level at the valence-band top, the formation energy came out at 2.62 eV at a charge of 0. A localised carrier's energy is from an orbital of the distorted cell without it, and moves with its band edge from r²SCAN to HSE06. Counted from the valence-band top, the runs put the level (+1/0) at 4.70 eV and the level (0/−1) at 4.93 eV.", "Cl₂ and O₂ are taken as no richer than at 1000 K and 1 bar, and all else is at 0 K. With the Fermi level less than 2.08 eV above the valence-band top its energy is below zero, so it would form until it had pushed the Fermi level back. The supercell's shape and volume were held, and the strain around this Cl reaches its images, so the formation energies may be too high or too low.", "Only the nearest neighbours are listed, so longer bonds may be left out. HSE06 often makes so wide a gap too narrow, by a few tenths of an eV or, in the widest, by over 2 eV, so levels may lie further from one edge or both than is given, and one just inside the true gap may be missed. The edges' error also passes into the formation energies of charged states, and of those with a shallow or localised carrier.", "Another form of this crystal is 2 meV per atom lower, so this one may be unstable to a distortion that this supercell can't hold."]}, "run_times": {"this_property": ["Our DFT code, r²SCAN single point (19 atoms, 48 k-points): 23 s on 4 vCPUs (AMD EPYC).", "Our DFT code, HSE06 single point with band energies (19 atoms, 3×3×3 k-mesh, bands at 9 k-points): 3.9 min on 16 vCPUs (AMD EPYC).", "Our DFT code, r²SCAN single point with band energies (19 atoms, 100 k-points, bands at 4 k-points): 18 s on 16 vCPUs (AMD EPYC).", "Our DFT code, r²SCAN DFPT Γ-point phonons, permittivity and Born charges with their ground state (19 atoms, 48 k-points, further k-points of its own for the field's response): 88 s on 16 vCPUs (AMD EPYC).", "pydefect, finite-size charge corrections, 21 runs: 2 to 4 s each on 4 vCPUs (AMD EPYC), summing to 54 s.", "Our DFT code, r²SCAN single point, 5 runs (76 atoms, 1 k-point): from 28 s to 1.8 min (spin-polarised) on 4 vCPUs (Intel Xeon), summing to 5.5 min.", "Our DFT code, r²SCAN single point with band energies (19 atoms, 100 k-points, bands at 14 k-points): 2.3 min on 4 vCPUs (Intel Xeon).", "Its runs, timed or not, include those on the perfect crystal, and any on an element, but not those behind its hull of competing phases."]}}